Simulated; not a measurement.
{"formula": "TaVF6", "space_group": "R-3m", "property": "quasiparticle band gap", "method": {"name": "G₀W₀ from r²SCAN, without phonons or spin–orbit coupling", "program": "VASP 6.6.1", "known_error": "In our tests on 16 magnetic insulators of 3d metals, G₀W₀ from r²SCAN missed the measured gap, mostly an optical one, by 0.35 eV on average and by 1.1 at worst, and was usually too narrow. Our tests of G₀W₀ on magnets broadened the response by 0.4 eV, and not by 0.1 as here, and didn't use VASP's spectral method."}, "notes": ["The d orbitals of V are filled as in the ground state, but neither r²SCAN nor G₀W₀ has a U.", "The least direct gap is taken within one spin.", "Spin–orbit coupling on Ta could move the gap by tenths of an eV or more, either way.", "Excitations within a partly filled d shell can absorb light far below this gap.", "VASP gives the quasiparticle levels, in the ground state's magnetic order, and our own scripts extrapolate them in k-points and basis and interpolate them between k-points.", "Coordinates of k are in the reciprocal axes of the conventional cell.", "The remaining notes are on the crystal's structure and ground state.", "The magnetic orders were compared without spin–orbit coupling, which is strong on Ta, and can change which is lowest.", "r²SCAN+U can choose the wrong magnetic order, or give one to a crystal that really has none."], "caution": "Some of these results are doubtful; see the notes after them.", "values": {"band_gap_eV": 2.76, "gap_type": "indirect", "valence_top_at": "near k = (0.29, 0.42, 0.5)", "conduction_bottom_at": "Γ", "least_direct_gap_eV": 2.89, "least_direct_gap_at": "zone-boundary point k = (0, 0.5, 1)", "numerical_error_eV": 0.09, "band_gap_with_spin_orbit_eV": null, "band_gap_in_r²SCAN_eV": 0.79, "distance_between_the_two_spins'_valence_tops_eV": 0.34, "distance_between_the_two_spins'_conduction_bottoms_eV": 0.49, "quasiparticle_weight_at_valence_top": 0.66, "quasiparticle_weight_at_conduction_bottom": 0.68}, "structure": {"cell": {"a": 5.892, "c": 13.105}, "sites": [["Ta", "3a", 0, 0, 0], ["V", "3b", 0, 0, 0.5], ["F", "18h", 0.1664, 0.8336, 0.5896]], "relaxed_in": "r²SCAN+U (U = 1 eV on V)", "starting_structure": "a calculated one from the Alexandria database"}, "ground_state": {"method": "r²SCAN+U", "program": "our DFT code", "energy_above_hull_meV_per_atom": 82, "band_gap_eV": 0.82, "band_gap_with_spin_orbit_eV": 0.71, "magnetic_order": "ferrimagnetic"}, "notes_on_the_results": {"notes": ["Both edges belong to the minority spin.", "The valence top of the minority spin lies 0.34 eV above the other spin's, and the conduction bottom of the minority spin lies 0.49 eV below the other spin's. The two bottoms lie 0.50 eV apart in r²SCAN+U and 0.52 eV apart in r²SCAN.", "By their charge within the atoms' spheres, at the nearest k-points that were calculated, the states at the top are 67% Ta d and 15% F p, and those at the bottom 66% Ta d. Those at the other spin's bottom are 69% Ta d and 12% F p. In these runs r²SCAN's own gap is 0.79 eV. The electrons' permittivity ε∞, in the RPA on r²SCAN's orbitals, is 2.8 on the finest mesh. The quasiparticles' weights Z are 0.66 at the top and 0.68 at the bottom.", "Convergence: meshes of 4, 8 and 27 k-points, with the screening and the empty bands cut off at 100 eV, put the two edge states 2.69 eV apart. Extrapolating the mesh changes that by +0.02 eV, and extrapolating the basis by +0.05 eV. These steps are numerical, and only their sum is G₀W₀'s gap. The basis's effect was found on a coarse mesh, with cutoffs of up to 400 eV, and carried to these states by a fit on their orbitals. The gap's numerical error is about ±0.09 eV, mostly from the basis. The error of the conduction bottoms' distance is about ±0.10 eV.", "With spin–orbit coupling and the spins along c, the gap is 2.62 eV and the two spins' conduction bottoms lie 0.59 eV apart. The shifts are those of like states in self-consistent r²SCAN+U, at the edges' k-points and others near them in energy. That run has a U of 4 eV, starts from the collinear filling of the d orbitals, and tries no other. These values with the coupling are unsure, since on Ta the coupling may be strong enough to reorder a shell or to bring another level to the gap, which such shifts would miss.", "The main G₀W₀ runs broaden the response by 0.1 eV, on 512 frequencies, and find the self-energy by VASP's spectral method, with their GW step on an unpatched build. Those for the basis's effect, of which only the differences are used, broaden it by 0.4 eV, on 128, without that method. The numerical error has no term for either broadening, which can leave the gap too wide where the starting gap is narrow.", "The numerical error leaves out that of the integral over frequency in the basis's runs, which is least accurate for empty d levels.", "The remaining notes are on the crystal's structure and ground state.", "Another structure of this formula, one built by analogy with a form of NbVF₆, in space group P-1, lies 7 meV per atom below the crystal."]}, "run_times": {"this_property": ["Our DFT code, r²SCAN+U single point with band energies (8 atoms, 7×7×7 k-mesh, bands at 5 k-points, spin-polarised): 14 s on 4 vCPUs (Intel Xeon)."]}}